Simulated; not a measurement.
{"material": "amorphous Sb₃₇Te₅₄Se₉", "family": "selector and phase-change alloys", "design": {"base": "Te", "second": "Se", "second_percent": 9, "third": "Sb", "third_percent": 37, "fourth": null, "fourth_percent": 0}, "nominal_atomic_percent": {"Sb": 37.0, "Se": 9.0, "Te": 54.0}, "method": "A learned potential (a NEP) cooled 6 melts of about 100 atoms (starting temperature 1200 K) at 0.7 to 6.3 K/ps, under 0.3 GPa, and another, PET-MAD, annealed them. r²SCAN+rVV10 then relaxed each glass's atoms and volume at 0 K. The melts were cooled under a load, which was chosen to bring six trial glasses near their measured densities. So fast a quench leaves more disorder than a real glass has, and the composition may really crystallise or unmix. VASP then calculated the cells in r²SCAN+rVV10 at one k-point, without spin. A cell counts as relaxed if no force is over 0.15 eV/Å. A learned potential proposes how the ions follow a strain or a field, and directions in which it slides are pinned. That can leave one cell's modulus a fifth too high. The moduli are Voigt's averages, an upper bound. Neighbours are counted within 0.4 Å of the sum of their covalent radii but not across four-membered rings, and their means are over the atoms. The mean bond length averages each kind of bond's median. The formation energy is from the elements' crystals and molecules, whose runs had their own cutoff and k-meshes, with no correction. The electrons' responses are plain r²SCAN's. The spectrum is of independent electrons on a finer mesh, with the empty bands raised by HSE06's shift. Tauc's line is fitted where α is 100,000 to 400,000 per cm. The index is at 1550 nm, from that spectrum alone. The index leaves out the defects' absorption, below the Tauc gap or under 0.25 eV in r²SCAN. A nearly gapless cell's index can be a fifth from the others'.", "check_against_measurements": {"summary": "Against measurements on chalcogenide films and glasses, this method's mean error, and its root-mean-square error in a change, were: density 3% low and 4% (32 cases, and 1 with no value); Young's modulus 14% low and 20% (32 cases); index 7% high and 11% (18 cases); dielectric constant κ 4% high and 24% (8 cases, and 2 with no value); Tauc gap 22% low and 29% (27 cases). Over amorphous materials of all sorts, they were 1% high and 2% for 50 bond lengths, and 1% high and 13% for 53 coordination numbers. Between like materials the Tauc gap did no better than predicting no change. There were too few cases to judge dielectric constant κ. No formation energy or thermal conductivity was compared.", "properties": {"density": {"bar": "met", "least_change_taken_as_resolved": "10%"}, "Young's modulus": {"bar": "missed, with an error in a change of 20%, against a bar of 13% and 44% for predicting no change", "least_change_taken_as_resolved": "22%"}, "refractive index": {"bar": "missed, with an error in a change of 11%, against a bar of 3.5% and 22% for predicting no change", "least_change_taken_as_resolved": "13%"}, "mean bond length": {"bar": "missed, with an error in a change of 2.7% among films, against a bar of 2% and 22% for predicting no change", "least_change_taken_as_resolved": "4%"}, "mean coordination number": {"bar": "missed, with an error in a change of 13% (15% among films), against a bar of 10% and 69% for predicting no change", "least_change_taken_as_resolved": "17%"}}, "failed": {"Tauc gap, between like materials": "an error in a change of 29%, against a bar of 9% and 24% for predicting no change"}}, "remarks": ["Tauc's line is fitted to the cells' mean r²SCAN spectrum of independent electrons, raised by that much, where α is 100,000 to 400,000 cm⁻¹."], "density_g_per_cm3": {"mean": 5.792, "standard_error": 0.016, "cells": 6}, "youngs_modulus_gpa": {"mean": 21.046, "standard_error": 0.874, "cells": 5}, "refractive_index": {"mean": 4.884, "standard_error": 0.132, "cells": 4}, "tauc_gap_ev": {"mean": 0.693, "standard_error": 0.076, "cells": 4}, "mean_coordination": {"mean": 2.653, "standard_error": 0.026, "cells": 6}, "mean_bond_length_angstrom": {"mean": 2.87, "standard_error": 0.008, "cells": 6}, "formation_energy_ev_per_atom": {"mean": -0.025, "standard_error": 0.003, "cells": 6}, "reuss_lower_bound_on_youngs_modulus_gpa": 17.099, "neighbours": {"Sb": {"Sb": {"number": 0.09, "median_distance_angstrom": 2.977}, "Se": {"number": 0.527, "median_distance_angstrom": 2.667}, "Te": {"number": 2.779, "median_distance_angstrom": 2.91}}, "Se": {"Sb": {"number": 2.167, "median_distance_angstrom": 2.667}}, "Te": {"Sb": {"number": 1.904, "median_distance_angstrom": 2.91}, "Te": {"number": 0.315, "median_distance_angstrom": 2.833}}}, "spectrum": {"note": "Near and below the gap it includes the defect states that so fast a quench leaves.", "photon_energy_ev": [0.2, 0.7, 1.2, 1.7, 2.2, 2.7, 3.2, 3.7], "epsilon_2": [0.0, 6.512, 9.696, 18.621, 23.473, 22.946, 18.826, 14.401]}, "notes_on_the_results": {"remarks": ["4 of the 6 melts showed Bragg peaks at first, and ended amorphous only when cooled again, faster.", "Cell 1 gave no response to a field. Its gap in r²SCAN is under 0.25 eV, which is too narrow for a finite field.", "Cell 2 gave no response to a field. Its gap in r²SCAN is under 0.25 eV, which is too narrow for a finite field.", "Cell 3 gave no response to a field. Its gap in r²SCAN is under 0.25 eV, which is too narrow for a finite field.", "Cell 5 gave no elastic constants. They came out unstable, which this method's noise can cause.", "HSE06's highest filled and lowest empty levels at Γ, which may be a defect's, lie 0.26, 0.22, 0.34, 0.98 eV apart in the cells. It puts the six levels on each side of the gap 0.25 eV further apart, on average, than r²SCAN does.", "The cells' own indices are 5.118, 4.723, 5.109, 4.613, and those cells' mean density is 5.805 g/cm³.", "These cells' mean spectrum absorbs at the index's wavelength (α is about 50,000 cm⁻¹), so that figure is the real part."]}, "run_times": ["melt and quench on a learned NEP in LAMMPS, and an anneal on PET-MAD-S 1.6, 6 runs (98 to 102 atoms): 962 to 2,204 s each on 4 vCPUs (AMD EPYC).", "r²SCAN+rVV10 relaxation in VASP, 6 runs (98 to 102 atoms): 998 to 1,869 s each on 16 vCPUs (AMD EPYC, Intel Xeon).", "r²SCAN response to a field in VASP, with no result, 3 runs: 83 to 117 s each on 16 vCPUs (AMD EPYC, Intel Xeon).", "r²SCAN+rVV10 elastic constants in VASP, 5 runs (98 to 102 atoms): 1,213 to 1,509 s each on 16 vCPUs (AMD EPYC, Intel Xeon).", "HSE06 levels in VASP, 4 runs (98 to 102 atoms): 176 to 261 s each on 16 vCPUs (AMD EPYC, Intel Xeon).", "r²SCAN optical spectrum in VASP, 4 runs (98 to 102 atoms): 735 to 1,293 s each on 16 vCPUs (AMD EPYC).", "r²SCAN response to a field in VASP (102 atoms): 3,076 s on 16 vCPUs (AMD EPYC).", "r²SCAN+rVV10 force constants in VASP (102 atoms): 1,057 s on 16 vCPUs (Intel Xeon).", "r²SCAN+rVV10 elastic constants in VASP, with no result: 1,032 s on 16 vCPUs (AMD EPYC)."]}